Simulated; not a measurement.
{"formula": "LaTiTe3", "space_group": "C2/m", "property": "plasma frequency and Fermi velocity", "method": {"name": "r²SCAN+rVV10", "program": "The DFT code and BoltzTraP2 26.3.1", "known_error": "In our tests on 28 metals, its plasma frequencies missed the measured ones by 13% in the median and were mostly too high, most of all in the magnets Fe and FeSn, at 1.7 and 2.6 times the measured."}, "notes": ["BoltzTraP2 interpolated the bands from 1513 irreducible k-points. The sums over the Fermi surface are at 300 K, without spin–orbit coupling. The plasma frequency is Drude's, unscreened. All electrons are taken to have one mean free path λ, which isn't calculated. Correlations that make electrons heavier are left out.", "These are the figures of the magnetic order that is given, and can change much with that order.", "The remaining notes are on the crystal's structure and ground state.", "r²SCAN+rVV10 can give a metal moments that are too large, or that the real one lacks, and can choose the wrong order."], "caution": "Some of these results are doubtful; see the notes after them.", "structure": {"cell": {"a": 15.88, "b": 4.139, "c": 9.12, "beta": 91.12}, "sites": [["La", "4i", 0.1044, 0, 0.4009], ["Ti", "4i", 0.2975, 0, 0.126], ["Te", "4i", 0.1295, 0, 0.0339], ["Te", "4i", 0.2463, 0, 0.6706], ["Te", "4i", 0.4481, 0, 0.3216]], "relaxed_in": "r²SCAN+rVV10", "starting_structure": "a calculated one from the Alexandria database"}, "values": {"plasma_frequency_eV": 0.98, "rms_fermi_velocity_1e5_m_per_s": 2.19, "resistivity_times_mean_free_path_1e-16_ohm_m2": 122, "lowest_plasma_frequency_eV": 0.6, "highest_plasma_frequency_eV": 1.33, "resistivity_times_mean_free_path_along_best_axis_1e-16_ohm_m2": 70.9, "resistivity_times_mean_free_path_along_worst_axis_1e-16_ohm_m2": 271, "spin_polarisation_of_current_percent": 66}, "ground_state": {"method": "r²SCAN+rVV10", "program": "dft", "energy_above_hull_meV_per_atom": 46, "magnetic_order": "ferromagnetic", "kind_of_order_is_decided_in_this_method": false}, "notes_on_the_results": {"notes": ["The plasma frequency is 1.33 eV along b, 0.85 at 7° from [10−1] and 0.60 at 24° from [101], with a root mean square of 0.98.", "The resistivity times λ is 70.9 × 10⁻¹⁶ Ω m² along b, 146 at 2° from [10−1] and 271 at 28° from [101], with a harmonic mean of 122.", "The mean plasma frequency is 0.89 eV for the majority spin and 0.40 eV for the minority spin, which add in squares. In these sums the two spins have 0.20 and 0.03 states per eV and atom, with root-mean-square velocities of 2.12 and 2.72 × 10⁵ m/s. With one relaxation time, the current's spin polarisation is 66%, in favour of the majority spin.", "In this method it has few carriers, whose number rests on a slight overlap of the bands, so these figures are only rough.", "The remaining notes are on the crystal's structure and ground state.", "The magnetic order is undecided, since the lowest states are too close to rank with confidence."]}, "run_times": {"this_property": ["r²SCAN+rVV10 single point with band energies, 8 runs (10 atoms, 384 k-points, spin-polarised): from 40 s (bands at 80 k-points) to 77 s (bands at 756 k-points) on 16 vCPUs (AMD EPYC), summing to 8.0 min.", "BoltzTraP2, band interpolation and Boltzmann transport, 4 runs (10 atoms, 10 bands): from 2 s (80 irreducible k-points) to 17 s (1,513 irreducible k-points) on 4 vCPUs (AMD EPYC), summing to 26 s.", "Together these used 2.2 vCPU-hours."]}}